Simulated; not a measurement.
{"formula": "Zr13Co2", "space_group": "P-1", "property": "plasma frequency and Fermi velocity", "method": {"name": "r²SCAN", "program": "The DFT code and BoltzTraP2 26.3.1", "known_error": "In our tests on 28 metals, its plasma frequencies missed the measured ones by 13% in the median and were mostly too high, most of all in the magnets Fe and FeSn, at 1.7 and 2.6 times the measured."}, "notes": ["BoltzTraP2 interpolated the bands from 7591 irreducible k-points. The sums over the Fermi surface are at 300 K, without spin–orbit coupling. The plasma frequency is Drude's, unscreened. All electrons are taken to have one mean free path λ, which isn't calculated. Correlations that make electrons heavier are left out.", "The remaining notes are on the crystal's structure and ground state.", "r²SCAN puts the magnetic metals Cr, Fe and Co too low in energy beside many of their compounds, so one that has been made can seem unstable, most of all where that element is among its competing phases."], "values": {"plasma_frequency_eV": 1.89, "rms_fermi_velocity_1e5_m_per_s": 1.74, "resistivity_times_mean_free_path_1e-16_ohm_m2": 26.0, "lowest_plasma_frequency_eV": 1.78, "highest_plasma_frequency_eV": 2.0, "resistivity_times_mean_free_path_along_best_axis_1e-16_ohm_m2": 23.4, "resistivity_times_mean_free_path_along_worst_axis_1e-16_ohm_m2": 28.7}, "structure": {"cell": {"a": 5.697, "b": 5.942, "c": 9.773, "alpha": 96.95, "beta": 98.13, "gamma": 90.8}, "sites": [["Zr", "1a", 0, 0, 0], ["Zr", "2i", 0.0938, 0.9252, 0.319], ["Zr", "2i", 0.2063, 0.6695, 0.5728], ["Zr", "2i", 0.2296, 0.42, 0.2605], ["Zr", "2i", 0.2658, 0.4221, 0.9007], ["Zr", "2i", 0.3861, 0.2007, 0.5859], ["Zr", "2i", 0.4315, 0.9235, 0.8469], ["Co", "2i", 0.2905, 0.7248, 0.1112]], "relaxed_in": "r²SCAN", "starting_structure": "a calculated one from the Alexandria database"}, "ground_state": {"method": "r²SCAN", "program": "dft", "energy_above_hull_meV_per_atom": 85, "magnetic_order": "none"}, "notes_on_the_results": {"notes": ["The plasma frequency is 2.00 eV at 5° from [1−11], 1.88 at 22° from [011] and 1.78 at 18° from [110], with a root mean square of 1.89. On their own k-mesh, these sums have 0.98 states per eV and atom at the Fermi level.", "The resistivity times λ is 23.4 × 10⁻¹⁶ Ω m² at 8° from [101], 26.4 at 25° from the normal to the ac plane and 28.7 at 26° from [110], with a harmonic mean of 26.0."]}, "run_times": {"this_property": ["r²SCAN single point with band energies, 18 runs (15 atoms, 160 k-points): from 16 s (bands at 122 k-points) to 3.4 min (bands at 949 k-points) on 16 vCPUs, summing to 27 min.", "BoltzTraP2, band interpolation and Boltzmann transport, 4 runs (15 atoms, 11 bands): from 6 s (122 irreducible k-points) to 65 s (2,738 irreducible k-points) on 4 vCPUs, summing to 84 s.", "BoltzTraP2, band interpolation and Boltzmann transport (15 atoms, 11 bands, 7,591 irreducible k-points): 2.1 min on 32 vCPUs (Intel Xeon).", "Together these used 8.3 vCPU-hours."]}}